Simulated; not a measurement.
{"formula": "CuCoSe6", "space_group": "P-1", "property": "orbital make-up of the electronic states", "method": {"name": "r²SCAN, with Löwdin's projections of the states", "program": "our DFT code", "known_error": "In our tests on 61 crystals, our DFT code and VASP agreed within 0.05 eV on a centre and 1 point on a share nine times in ten, but another choice of orbitals often changes a share by 10 to 60% of itself, and typically moves a centre by 0.1 eV, or by 0.3 for an early metal's d and 0.7 for a metal's p."}, "notes": ["Our DFT code projects the states on free atoms' orbitals, made orthogonal by Löwdin's method, and our own script averages over energy, so counts and shares are approximate.", "A shell's centre is the mean energy of the middle 80% of its filled states, over all its element's atoms, and its marks are the means around their 10% and 90% points. Its count includes its share of the bonds, so a formally empty shell has one too.", "Energies are from the Fermi level, and states are counted down to −12 eV, or −17 for Se 4p. A shell may have gaps between its marks, so its centre is a mean and needn't be a level. Weight in a distant band can pull a mark far out, and the centre too.", "Densities of states are of both spins, and are converged to about 5%, except beside narrow peaks and in dips. Those at the Fermi level are averaged over about 0.1 eV, so beside a steep edge they take in its tail.", "The rest of the states lies in shells that aren't named, such as most elements' outer s, or in no orbital, as between the atoms. Most metals' empty p shells aren't projected on, so their neighbours' counts and shares take in part of that weight.", "These states are calculated without spin–orbit coupling, which would split Se 4p.", "The remaining notes are on the crystal's structure and ground state.", "r²SCAN puts Cu's and Ag's filled d levels too high, so such a compound's gap is typically 0.6 to 1.1 eV too narrow, and can close."], "values": {"filled_shells": {"Cu 3d": {"electrons_per_atom": 9.6, "centre_eV": -3.0, "lower_mark_eV": -4.3, "upper_mark_eV": -2.0}, "Co 3d": {"electrons_per_atom": 7.8, "centre_eV": -2.25, "lower_mark_eV": -4.3, "upper_mark_eV": -1.1}, "Se 4p": {"electrons_per_atom": 4.2, "centre_eV": -3.7, "lower_mark_eV": -6.9, "upper_mark_eV": -1.1}}, "states_at_the_fermi_level_per_eV_per_atom": 0.12, "mean_states_per_eV_per_atom_in_ranges_from_the_fermi_level": {"−1.5 to 0 eV": 0.54, "−0.3 to 0 eV": 0.26, "0 to 0.3 eV": 0.31, "0 to 1.5 eV": 0.48}, "shares_at_the_fermi_level_percent": {"Se 4p": 74, "Co 3d": 13, "Cu 3d": 9, "the rest": 4}, "states_at_the_fermi_level_per_eV_per_atom_of_its_element": {"Cu 3d": 0.09, "Co 3d": 0.12, "Se 4p": 0.12}}, "structure": {"cell": {"a": 5.817, "b": 5.817, "c": 6.061, "alpha": 113.97, "beta": 107.41, "gamma": 91.03}, "sites": [["Cu", "1a", 0, 0, 0], ["Co", "1e", 0.5, 0.5, 0], ["Se", "2i", 0.0883, 0.566, 0.8773], ["Se", "2i", 0.3426, 0.0731, 0.8762], ["Se", "2i", 0.4288, 0.3434, 0.5478]], "relaxed_in": "r²SCAN", "starting_structure": "a calculated one from the Alexandria database"}, "ground_state": {"method": "r²SCAN", "program": "our DFT code", "energy_above_hull_meV_per_atom": 80, "magnetic_order": "none"}, "notes_on_the_results": {"notes": ["Within 1.5 eV of the Fermi level the density of states, per eV and atom and averaged over about 0.1 eV, is highest (1.02) at the lower end of that range. Within 1.5 eV of the Fermi level it is lowest (0.11) at +0.05 eV."]}, "run_times": {"this_property": ["Our DFT code, r²SCAN single point with density of states (8 atoms, 7×7×7 k-mesh, 2,028-point k-mesh for the density of states): 59 s on 16 vCPUs (AMD EPYC)."]}}